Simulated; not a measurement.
{"series": "Fe at charge +2 in amorphous films", "what_changes": "the film", "about": "These values are gathered from the members' own records, and the series may have further members that aren't given here. A pair of members is compared in the methods that have both. The methods disagree on it if two put it in opposite orders, each by more than any stated margin, and it's otherwise too close to tell if one is within that margin. Signs are counted likewise. A percentage is null where the mean size is within the margin. Agreement between methods doesn't show that they're right.", "quantities": [{"quantity": "the barrier to moving 10 Å from the lowest site, in eV", "methods_and_checks": ["Plane-wave PAW DFT, at Γ, as means over one to four periodic amorphous cells. The cells were quenched by a learned potential, or built by bond switching with an assumed chemistry and annealed by one, and then relaxed by DFT. r²SCAN found the structures. The other methods are single points at its lowest sites and its one or two highest tops, and may themselves prefer others. DD-PBE0 is PBE0 with 1/ε∞ of exact exchange. The guest is one added atom, and a charge is the whole cell's. The barriers missed their check, as singly charged ions' barriers in SiO₂ and As₂Se₃ were about a quarter too low, and most other films and charges are unchecked. Cells scatter by about 20%, and barriers over 2.8 eV are usually too high, as lower chains are missed."], "members": [{"member": "amorphous Al₂O₃", "note": "Some have doubts on their state or path.", "r²SCAN": 3.65, "r²SCAN+rVV10": 3.64, "PBEsol": 3.27, "HSE06": 3.7, "DD-PBE0": 3.8}, {"member": "amorphous Al₂SiO₅", "r²SCAN": 2.25, "r²SCAN+rVV10": 2.25, "HSE06": 2.26, "DD-PBE0": 2.34}, {"member": "amorphous CaMgSi₂O₆", "note": "Some have doubts on their state or path.", "r²SCAN": 2.52, "r²SCAN+rVV10": 2.53, "HSE06": 2.52, "DD-PBE0": 2.58}, {"member": "amorphous HfAl₂O₅", "r²SCAN": 2.31, "r²SCAN+rVV10": 2.32, "PBEsol": 2.08, "DD-PBE0": 2.31}, {"member": "amorphous HfO₂", "note": "Some have doubts on their state or path.", "r²SCAN": 2.71, "r²SCAN+rVV10": 2.71, "PBEsol": 2.36, "HSE06": 2.82, "DD-PBE0": 2.82}, {"member": "amorphous HfSiO₄", "note": "Some have doubts on their state or path.", "r²SCAN": 1.84, "r²SCAN+rVV10": 1.82, "PBEsol": 1.67, "HSE06": 1.91, "DD-PBE0": 1.93}, {"member": "amorphous Hf₂Si₂O₅N₂", "note": "Some have doubts on their state or path.", "r²SCAN": 2.27, "PBEsol": 2.07, "HSE06": 2.35, "DD-PBE0": 2.39}, {"member": "amorphous LaAlO₃", "r²SCAN": 2.62, "r²SCAN+rVV10": 2.62, "PBEsol": 2.37, "HSE06": 2.67}, {"member": "amorphous La₂Hf₂O₇", "r²SCAN": 2.02, "r²SCAN+rVV10": 2.03, "PBEsol": 1.81, "DD-PBE0": 1.96}, {"member": "amorphous La₂O₃", "note": "Some have doubts on their state or path. Cell 2 partly crystallised and is left out, though other metals' means in this film may include it.", "r²SCAN": 2.59, "r²SCAN+rVV10": 2.61, "DD-PBE0": 2.7}, {"member": "amorphous La₂Si₂O₇", "note": "Some have doubts on their state or path.", "r²SCAN": 2.85, "r²SCAN+rVV10": 2.85, "PBEsol": 2.56, "DD-PBE0": 2.79}, {"member": "amorphous MgAl₂O₄", "r²SCAN": 2.26, "r²SCAN+rVV10": 2.27}, {"member": "amorphous Na₂Si₂O₅", "PBEsol": 2.19, "DD-PBE0": 2.24}, {"member": "amorphous Sc₂O₃", "r²SCAN+rVV10": 1.9, "PBEsol": 1.63, "HSE06": 1.86}, {"member": "amorphous SrTiO₃", "note": "Some have doubts on their state or path.", "r²SCAN": 2.03, "r²SCAN+rVV10": 2.04, "PBEsol": 1.67, "HSE06": 2.03, "DD-PBE0": 2.04}, {"member": "amorphous TeO₂", "r²SCAN": 1.47, "r²SCAN+rVV10": 1.48, "PBEsol": 1.21, "HSE06": 1.46, "DD-PBE0": 1.41}, {"member": "amorphous TiSi₂O₆", "r²SCAN": 1.59, "r²SCAN+rVV10": 1.61, "PBEsol": 1.62, "DD-PBE0": 1.72}, {"member": "amorphous Y₂O₃", "note": "Cell 1 partly crystallised and is left out, though other metals' means in this film may include it.", "r²SCAN+rVV10": 2.53, "PBEsol": 2.32, "HSE06": 2.56, "DD-PBE0": 2.58}, {"member": "amorphous Y₂Si₂O₇", "note": "Some have doubts on their state or path.", "DD-PBE0": 3.02}, {"member": "amorphous Zn₂SiO₄", "note": "Some have doubts on their state or path.", "PBEsol": 2.43, "HSE06": 2.61, "DD-PBE0": 2.67}, {"member": "amorphous ZrO₂", "r²SCAN": 2.82, "r²SCAN+rVV10": 2.82, "PBEsol": 2.43, "HSE06": 2.97}, {"member": "amorphous ZrSiO₄", "r²SCAN+rVV10": 1.76, "PBEsol": 1.63, "HSE06": 1.78, "DD-PBE0": 1.81}, {"member": "amorphous Zr₂Al₂O₇", "note": "Some have doubts on their state or path.", "r²SCAN": 2.48, "r²SCAN+rVV10": 2.53, "PBEsol": 2.17, "HSE06": 2.53, "DD-PBE0": 2.56}]}]}